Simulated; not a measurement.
{"formula": "Y2Fe", "space_group": "C2/m", "property": "orbital make-up of the electronic states", "method": {"name": "r²SCAN, with Löwdin's projections of the states", "program": "our DFT code", "known_error": "In our tests on 61 crystals, our DFT code and VASP agreed within 0.05 eV on a centre and 1 point on a share nine times in ten, but another choice of orbitals often changes a share by 10 to 60% of itself, and typically moves a centre by 0.1 eV, or by 0.3 for an early metal's d and 0.7 for a metal's p."}, "notes": ["Our DFT code projects the states on free atoms' orbitals, made orthogonal by Löwdin's method, and our own script averages over energy, so counts and shares are approximate.", "A shell's centre is the mean energy of the middle 80% of its filled states, over all its element's atoms, and its marks are the means around their 10% and 90% points. Its count includes its share of the bonds, so a formally empty shell has one too.", "Energies are from the Fermi level, and states are counted down to −12 eV, or −17 for Y 4d. A shell may have gaps between its marks, so its centre is a mean and needn't be a level. Weight in a distant band can pull a mark far out, and the centre too.", "Densities of states are of both spins, and are converged to about 5%, except beside narrow peaks and in dips. Those at the Fermi level are averaged over about 0.1 eV, so beside a steep edge they take in its tail.", "The rest of the states lies in shells that aren't named, such as most elements' outer s, or in no orbital, as between the atoms. Most metals' empty p shells aren't projected on, so their neighbours' counts and shares take in part of that weight.", "The d shell of Y is wide enough to take in part of the neighbours' states, so its weight in the filled states and at the Fermi level can be too high.", "The remaining notes are on the crystal's structure and ground state.", "r²SCAN puts the magnetic metals Cr, Fe and Co too low in energy beside many of their compounds, so one that has been made can seem unstable, most of all where that element is among its competing phases.", "r²SCAN can give a metal moments that are too large, or that the real one lacks, and can choose the wrong order."], "structure": {"cell": {"a": 12.326, "b": 3.807, "c": 8.263, "beta": 126.61}, "sites": [["Y", "4i", 0.0809, 0, 0.3683], ["Y", "4i", 0.3246, 0, 0.9126], ["Fe", "4i", 0.3943, 0, 0.3406]], "relaxed_in": "r²SCAN", "starting_structure": "a calculated one from the Alexandria database"}, "values": {"filled_shells": {"Y 4d": {"electrons_per_atom": 2.1, "centre_eV": -1.36, "lower_mark_eV": -3.0, "upper_mark_eV": -0.3}, "Fe 3d": {"electrons_per_atom": 6.8, "centre_eV": -2.32, "lower_mark_eV": -3.5, "upper_mark_eV": -0.8}}, "states_at_the_fermi_level_per_eV_per_atom": 0.73, "mean_states_per_eV_per_atom_in_ranges_from_the_fermi_level": {"−1.5 to 0 eV": 1.11, "−0.3 to 0 eV": 0.69, "0 to 0.3 eV": 0.86, "0 to 1.5 eV": 1.22}, "shares_at_the_fermi_level_percent": {"Y 4d": 61, "Fe 3d": 22, "the rest": 17}, "states_at_the_fermi_level_per_eV_per_atom_of_its_element": {"Y 4d": 0.67, "Fe 3d": 0.48}}, "ground_state": {"method": "r²SCAN", "program": "our DFT code", "energy_above_hull_meV_per_atom": 98, "magnetic_order": "antiferromagnetic"}, "notes_on_the_results": {"notes": ["Within 1.5 eV of the Fermi level the density of states, per eV and atom and averaged over about 0.1 eV, is highest (1.64) at −0.75 eV. It stays above half of that from −1.93 to −0.28 eV, which reaches beyond those 1.5 eV. Within 1.5 eV of the Fermi level it is lowest (0.62) at −0.10 eV."]}, "run_times": {"this_property": ["Our DFT code, r²SCAN single point with density of states (12 atoms, 300 k-points, 1,620-point k-mesh for the density of states, spin-polarised): 95 s on 16 vCPUs (AMD EPYC)."]}}